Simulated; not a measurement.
{"formula": "W2NiIr", "space_group": "Pmmm", "property": "Bader charges", "method": {"name": "r²SCAN, with Bader's analysis of the density", "program": "our DFT code", "known_error": "In our tests on over 100 crystals, our DFT code's and VASP's mean charges of an element differed by 0.01 e in the median, and by about 0.3 e at most, in perchlorates, where our DFT code's match a calculation with all the electrons."}, "notes": ["A Bader charge is not an oxidation state: in a salt it's usually smaller, and in an alloy it also counts how the atoms share the space.", "Our own script averages the atoms' charges, and gives any maximum of the density on a bond between two like atoms of a non-metal or metalloid to those atoms.", "Electrons between the atoms, as in an electride, count as an atom's unless the density has a maximum there.", "The values leave out spin–orbit coupling."], "values": {"mean_charges_e": {"W": 0.67, "Ni": -0.28, "Ir": -1.07}, "mean_basin_volumes_Å3": {"W": 13.8, "Ni": 11.6, "Ir": 17.0}}, "structure": {"cell": {"a": 2.72, "b": 3.876, "c": 5.339}, "sites": [["W", "2q", 0, 0, 0.2448], ["Ni", "1f", 0.5, 0.5, 0], ["Ir", "1h", 0.5, 0.5, 0.5]], "relaxed_in": "r²SCAN", "starting_structure": "a calculated one from the Alexandria database"}, "ground_state": {"method": "r²SCAN", "program": "our DFT code", "energy_above_hull_meV_per_atom": 92, "magnetic_order": "none"}, "run_times": {"this_property": ["Our DFT code, r²SCAN single point with Bader charges (4 atoms, 3,672 k-points): 57 s on 4 vCPUs (Intel Xeon)."]}}